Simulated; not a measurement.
{"formula": "Y2AuGe2", "space_group": "P4/mbm", "property": "orbital make-up of the electronic states", "method": {"name": "r²SCAN, with Löwdin's projections of the states", "program": "our DFT code", "known_error": "In our tests on 61 crystals, our DFT code and VASP agreed within 0.05 eV on a centre and 1 point on a share nine times in ten, but another choice of orbitals often changes a share by 10 to 60% of itself, and typically moves a centre by 0.1 eV, or by 0.3 for an early metal's d and 0.7 for a metal's p."}, "notes": ["Our DFT code projects the states on free atoms' orbitals, made orthogonal by Löwdin's method, and our own script averages over energy, so counts and shares are approximate.", "A shell's centre is the mean energy of the middle 80% of its filled states, over all its element's atoms, and its marks are the means around their 10% and 90% points. Its count includes its share of the bonds, so a formally empty shell has one too.", "Energies are from the Fermi level, and states are counted down to −12 eV, or −17 for Y 4d, Ge 4s and Ge 4p. A shell may have gaps between its marks, so its centre is a mean and needn't be a level. Weight in a distant band can pull a mark far out, and the centre too.", "Densities of states are of both spins, and are converged to about 5%, except beside narrow peaks and in dips. Those at the Fermi level are averaged over about 0.1 eV, so beside a steep edge they take in its tail.", "The rest of the states lies in shells that aren't named, such as most elements' outer s, or in no orbital, as between the atoms. Most metals' empty p shells aren't projected on, so their neighbours' counts and shares take in part of that weight.", "The d shell of Y is wide enough to take in part of the neighbours' states, so its weight in the filled states and at the Fermi level can be too high.", "These states are calculated without spin–orbit coupling, which would split Au 5d."], "structure": {"cell": {"a": 7.064, "c": 4.272}, "sites": [["Y", "4g", 0.1756, 0.6756, 0], ["Au", "2b", 0, 0, 0.5], ["Ge", "4h", 0.3728, 0.8728, 0.5]], "relaxed_in": "r²SCAN", "starting_structure": "a calculated one from the Alexandria database"}, "values": {"filled_shells": {"Y 4d": {"electrons_per_atom": 2.2, "centre_eV": -2.42, "lower_mark_eV": -7.5, "upper_mark_eV": -0.3}, "Au 5d": {"electrons_per_atom": 9.6, "centre_eV": -4.81, "lower_mark_eV": -5.5, "upper_mark_eV": -3.5}, "Ge 4s": {"electrons_per_atom": 1.4, "centre_eV": -8.88, "lower_mark_eV": -10.6, "upper_mark_eV": -4.0}, "Ge 4p": {"electrons_per_atom": 3.0, "centre_eV": -2.99, "lower_mark_eV": -6.2, "upper_mark_eV": -0.9}}, "states_at_the_fermi_level_per_eV_per_atom": 0.44, "mean_states_per_eV_per_atom_in_ranges_from_the_fermi_level": {"−1.5 to 0 eV": 0.5, "−0.3 to 0 eV": 0.46, "0 to 0.3 eV": 0.38, "0 to 1.5 eV": 0.34}, "shares_at_the_fermi_level_percent": {"Y 4d": 64, "Ge 4p": 18, "Au 5d": 6, "Ge 4s": 1, "the rest": 11}, "states_at_the_fermi_level_per_eV_per_atom_of_its_element": {"Y 4d": 0.7, "Au 5d": 0.12, "Ge 4s": 0.016, "Ge 4p": 0.2}}, "ground_state": {"method": "r²SCAN", "program": "our DFT code", "energy_above_hull_meV_per_atom": 62, "magnetic_order": "none"}, "notes_on_the_results": {"notes": ["Within 1.5 eV of the Fermi level the density of states, per eV and atom and averaged over about 0.1 eV, is highest (0.77) at −0.80 eV. Within 1.5 eV of the Fermi level it is lowest (0.19) at +0.55 eV."]}, "run_times": {"this_property": ["Our DFT code, r²SCAN single point with density of states (10 atoms, 200 k-points, 1,500-point k-mesh for the density of states): 14 s on 16 vCPUs (AMD EPYC)."]}}